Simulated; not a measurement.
{"series": "on α-cristobalite SiO₂(101) with 4.9 single silanols per nm²: first GeCl₄ binds at O–H and loses Cl as HCl; then H₂O replaces the grafted group's Cl with OH, releasing HCl (three times); and in this step MMe₃ binds at the grafted group's O–H and loses Me as CH₄", "what_changes": "the central atom M", "about": "These values are gathered from the members' own records, and the series may have further members that aren't given here. A pair of members is compared in the methods that have both. The methods disagree on it if two put it in opposite orders, each by more than any stated margin, and it's otherwise too close to tell if one is within that margin. Signs are counted likewise. A percentage is null where the mean size is within the margin. Agreement between methods doesn't show that they're right.", "quantities": [{"quantity": "the barrier from the lowest earlier minimum on the surface to the saddle, in eV", "methods_and_checks": ["Plane-wave PAW DFT on slabs in VASP 6.6.1, with no zero-point terms. A learned potential proposed the structures, r²SCAN+rVV10 converged them, and any other method is a single point on those. This sort of step missed our check against measurements. Against 4 measured apparent activation energies, of silanes with silica's OH and of water with Al–CH₃, with zero-point terms added, r²SCAN+rVV10 was off by 0.27 eV on average (31% of their mean size), and too low in 2. On the same structures the error was 0.26 eV (30%) in HSE06-D3(BJ), 0.28 eV (33%) in rev-vdW-DF2, 0.48 eV (56%) in RPBE. Of 5 differences over 0.3 eV between those cases, r²SCAN+rVV10 had the right sign in 3, and was off by 0.45 eV (55%) on average. One reference was measured in supercritical CO₂, and one is our slope through two measured rates. No barrier of a metal precursor, or on a nitride, was checked. As a rough test of energies, one molecule's ligand exchanges in r²SCAN+rVV10 released this share of a whole cycle's measured heat, which includes the film's condensation: 72% for Al₂O₃. These checks, and any counts of repeated searches, are from calculations in our DFT code, another code. On our DFT code's structures for 81 cases, VASP's barriers and energies differed from that code's by a mean 0.016 eV in r²SCAN+rVV10 (1.4% of their mean size), by 0.009 eV or less in HSE06-D3(BJ) and RPBE (under 1%), and by 0.031 eV in rev-vdW-DF2 (3%). In the 38 quickest of 64 cases that were repeated whole, r²SCAN+rVV10's values differed by a median 0.013 eV (1%). But three of those searches ended with another path or site, and had values up to fourfold, or 1.5 eV, apart. RPBE has no dispersion term, so can put a state that dispersion binds, as it does a large adsorbed molecule, far too high. The methods' agreement is therefore also counted without it. A value “on a cluster” is a hybrid's on the slab, corrected to the named method on a cluster that is cut from it, and so isn't independent of that hybrid's."], "members": [{"member": "Al (monomer)", "r²SCAN+rVV10": 0.53, "CCSD(T) on a cluster": 0.66, "HSE06-D3(BJ)": 0.53, "rev-vdW-DF2": 0.49, "RPBE": 0.53, "ωB97M-V on a cluster": 0.64}, {"member": "Ga", "r²SCAN+rVV10": 0.74, "CCSD(T) on a cluster": 0.92, "HSE06-D3(BJ)": 0.78, "rev-vdW-DF2": 0.67, "RPBE": 0.64, "ωB97M-V on a cluster": 0.92}, {"member": "In", "r²SCAN+rVV10": 0.65, "CCSD(T) on a cluster": 0.83, "HSE06-D3(BJ)": 0.7, "rev-vdW-DF2": 0.6, "RPBE": 0.63, "ωB97M-V on a cluster": 0.83}], "agreement": {"margin": 0.03, "all methods but CCSD(T) on a cluster and RPBE and ωB97M-V on a cluster": {"on_each_member's_sign": {"agree": 3, "disagree": 0}, "on_each_pair's_order": {"agree": 3, "disagree": 0}}, "all methods": {"on_each_member's_sign": {"agree": 3, "disagree": 0}, "on_each_pair's_order": {"agree": 2, "disagree": 0, "too_close_to_tell": 1}}, "HSE06-D3(BJ) against r²SCAN+rVV10": {"on_each_member's_sign": {"agree": 3, "disagree": 0}, "on_each_pair's_order": {"agree": 3, "disagree": 0}, "mean_difference": 0.03, "mean_absolute_difference_as_percent_of_the_mean_size": 4.7, "mean_absolute_difference_in_changes_between_members_as_percent_of_their_mean_size": 23.8}, "rev-vdW-DF2 against r²SCAN+rVV10": {"on_each_member's_sign": {"agree": 3, "disagree": 0}, "on_each_pair's_order": {"agree": 3, "disagree": 0}, "mean_difference": -0.0533, "mean_absolute_difference_as_percent_of_the_mean_size": 8.3, "mean_absolute_difference_in_changes_between_members_as_percent_of_their_mean_size": 14.3}, "CCSD(T) on a cluster against r²SCAN+rVV10": {"on_each_member's_sign": {"agree": 3, "disagree": 0}, "on_each_pair's_order": {"agree": 3, "disagree": 0}, "mean_difference": 0.163, "mean_absolute_difference_as_percent_of_the_mean_size": 25.5, "mean_absolute_difference_in_changes_between_members_as_percent_of_their_mean_size": 23.8}, "RPBE against r²SCAN+rVV10": {"on_each_member's_sign": {"agree": 3, "disagree": 0}, "on_each_pair's_order": {"agree": 2, "disagree": 0, "too_close_to_tell": 1}, "mean_difference": -0.04, "mean_absolute_difference_as_percent_of_the_mean_size": 6.2, "mean_absolute_difference_in_changes_between_members_as_percent_of_their_mean_size": 47.6}, "ωB97M-V on a cluster against r²SCAN+rVV10": {"on_each_member's_sign": {"agree": 3, "disagree": 0}, "on_each_pair's_order": {"agree": 3, "disagree": 0}, "mean_difference": 0.157, "mean_absolute_difference_as_percent_of_the_mean_size": 24.5, "mean_absolute_difference_in_changes_between_members_as_percent_of_their_mean_size": 33.3}}}, {"quantity": "the largest rise on the whole way from the reactants to the products, any desorption included, in eV", "methods_and_checks": ["Plane-wave PAW DFT on slabs in VASP 6.6.1, with no zero-point terms. A learned potential proposed the structures, r²SCAN+rVV10 converged them, and any other method is a single point on those. This sort of step missed our check against measurements. Against 4 measured apparent activation energies, of silanes with silica's OH and of water with Al–CH₃, with zero-point terms added, r²SCAN+rVV10 was off by 0.27 eV on average (31% of their mean size), and too low in 2. On the same structures the error was 0.26 eV (30%) in HSE06-D3(BJ), 0.28 eV (33%) in rev-vdW-DF2, 0.48 eV (56%) in RPBE. Of 5 differences over 0.3 eV between those cases, r²SCAN+rVV10 had the right sign in 3, and was off by 0.45 eV (55%) on average. One reference was measured in supercritical CO₂, and one is our slope through two measured rates. No barrier of a metal precursor, or on a nitride, was checked. As a rough test of energies, one molecule's ligand exchanges in r²SCAN+rVV10 released this share of a whole cycle's measured heat, which includes the film's condensation: 72% for Al₂O₃. These checks, and any counts of repeated searches, are from calculations in our DFT code, another code. On our DFT code's structures for 81 cases, VASP's barriers and energies differed from that code's by a mean 0.016 eV in r²SCAN+rVV10 (1.4% of their mean size), by 0.009 eV or less in HSE06-D3(BJ) and RPBE (under 1%), and by 0.031 eV in rev-vdW-DF2 (3%). In the 38 quickest of 64 cases that were repeated whole, r²SCAN+rVV10's values differed by a median 0.013 eV (1%). But three of those searches ended with another path or site, and had values up to fourfold, or 1.5 eV, apart. RPBE has no dispersion term, so can put a state that dispersion binds, as it does a large adsorbed molecule, far too high. The methods' agreement is therefore also counted without it. A value “on a cluster” is a hybrid's on the slab, corrected to the named method on a cluster that is cut from it, and so isn't independent of that hybrid's."], "members": [{"member": "Al (monomer)", "r²SCAN+rVV10": 0.53, "CCSD(T) on a cluster": 0.66, "HSE06-D3(BJ)": 0.53, "rev-vdW-DF2": 0.49, "RPBE": 0.53, "ωB97M-V on a cluster": 0.64}, {"member": "Ga", "r²SCAN+rVV10": 0.74, "CCSD(T) on a cluster": 0.92, "HSE06-D3(BJ)": 0.78, "rev-vdW-DF2": 0.67, "RPBE": 0.84, "ωB97M-V on a cluster": 0.92}, {"member": "In", "r²SCAN+rVV10": 0.65, "CCSD(T) on a cluster": 0.83, "HSE06-D3(BJ)": 0.7, "rev-vdW-DF2": 0.6, "RPBE": 0.67, "ωB97M-V on a cluster": 0.83}], "agreement": {"margin": 0.03, "all methods but CCSD(T) on a cluster and RPBE and ωB97M-V on a cluster": {"on_each_member's_sign": {"agree": 3, "disagree": 0}, "on_each_pair's_order": {"agree": 3, "disagree": 0}}, "all methods": {"on_each_member's_sign": {"agree": 3, "disagree": 0}, "on_each_pair's_order": {"agree": 3, "disagree": 0}}, "HSE06-D3(BJ) against r²SCAN+rVV10": {"on_each_member's_sign": {"agree": 3, "disagree": 0}, "on_each_pair's_order": {"agree": 3, "disagree": 0}, "mean_difference": 0.03, "mean_absolute_difference_as_percent_of_the_mean_size": 4.7, "mean_absolute_difference_in_changes_between_members_as_percent_of_their_mean_size": 23.8}, "rev-vdW-DF2 against r²SCAN+rVV10": {"on_each_member's_sign": {"agree": 3, "disagree": 0}, "on_each_pair's_order": {"agree": 3, "disagree": 0}, "mean_difference": -0.0533, "mean_absolute_difference_as_percent_of_the_mean_size": 8.3, "mean_absolute_difference_in_changes_between_members_as_percent_of_their_mean_size": 14.3}, "CCSD(T) on a cluster against r²SCAN+rVV10": {"on_each_member's_sign": {"agree": 3, "disagree": 0}, "on_each_pair's_order": {"agree": 3, "disagree": 0}, "mean_difference": 0.163, "mean_absolute_difference_as_percent_of_the_mean_size": 25.5, "mean_absolute_difference_in_changes_between_members_as_percent_of_their_mean_size": 23.8}, "RPBE against r²SCAN+rVV10": {"on_each_member's_sign": {"agree": 3, "disagree": 0}, "on_each_pair's_order": {"agree": 3, "disagree": 0}, "mean_difference": 0.04, "mean_absolute_difference_as_percent_of_the_mean_size": 6.2, "mean_absolute_difference_in_changes_between_members_as_percent_of_their_mean_size": 47.6}, "ωB97M-V on a cluster against r²SCAN+rVV10": {"on_each_member's_sign": {"agree": 3, "disagree": 0}, "on_each_pair's_order": {"agree": 3, "disagree": 0}, "mean_difference": 0.157, "mean_absolute_difference_as_percent_of_the_mean_size": 24.5, "mean_absolute_difference_in_changes_between_members_as_percent_of_their_mean_size": 33.3}}}, {"quantity": "the saddle's energy from the gas, in eV", "methods_and_checks": ["Plane-wave PAW DFT on slabs in VASP 6.6.1, with no zero-point terms. A learned potential proposed the structures, r²SCAN+rVV10 converged them, and any other method is a single point on those. This sort of step missed our check against measurements. Against 4 measured apparent activation energies, of silanes with silica's OH and of water with Al–CH₃, with zero-point terms added, r²SCAN+rVV10 was off by 0.27 eV on average (31% of their mean size), and too low in 2. On the same structures the error was 0.26 eV (30%) in HSE06-D3(BJ), 0.28 eV (33%) in rev-vdW-DF2, 0.48 eV (56%) in RPBE. Of 5 differences over 0.3 eV between those cases, r²SCAN+rVV10 had the right sign in 3, and was off by 0.45 eV (55%) on average. One reference was measured in supercritical CO₂, and one is our slope through two measured rates. No barrier of a metal precursor, or on a nitride, was checked. As a rough test of energies, one molecule's ligand exchanges in r²SCAN+rVV10 released this share of a whole cycle's measured heat, which includes the film's condensation: 72% for Al₂O₃. These checks, and any counts of repeated searches, are from calculations in our DFT code, another code. On our DFT code's structures for 81 cases, VASP's barriers and energies differed from that code's by a mean 0.016 eV in r²SCAN+rVV10 (1.4% of their mean size), by 0.009 eV or less in HSE06-D3(BJ) and RPBE (under 1%), and by 0.031 eV in rev-vdW-DF2 (3%). In the 38 quickest of 64 cases that were repeated whole, r²SCAN+rVV10's values differed by a median 0.013 eV (1%). But three of those searches ended with another path or site, and had values up to fourfold, or 1.5 eV, apart. RPBE has no dispersion term, so can put a state that dispersion binds, as it does a large adsorbed molecule, far too high. The methods' agreement is therefore also counted without it. A value “on a cluster” is a hybrid's on the slab, corrected to the named method on a cluster that is cut from it, and so isn't independent of that hybrid's."], "members": [{"member": "Al (monomer)", "r²SCAN+rVV10": -0.72, "CCSD(T) on a cluster": -0.56, "HSE06-D3(BJ)": -0.65, "rev-vdW-DF2": -0.57, "RPBE": 0.21, "ωB97M-V on a cluster": -0.56}, {"member": "Ga", "r²SCAN+rVV10": -0.13, "CCSD(T) on a cluster": 0.04, "HSE06-D3(BJ)": -0.05, "rev-vdW-DF2": -0.01, "RPBE": 0.84, "ωB97M-V on a cluster": 0.05}, {"member": "In", "r²SCAN+rVV10": -0.26, "CCSD(T) on a cluster": -0.11, "HSE06-D3(BJ)": -0.2, "rev-vdW-DF2": -0.15, "RPBE": 0.67, "ωB97M-V on a cluster": -0.12}], "agreement": {"margin": 0.03, "all methods but CCSD(T) on a cluster and RPBE and ωB97M-V on a cluster": {"on_each_member's_sign": {"agree": 2, "disagree": 0, "too_close_to_tell": 1}, "on_each_pair's_order": {"agree": 3, "disagree": 0}}, "all methods": {"on_each_member's_sign": {"agree": 0, "disagree": 3}, "on_each_pair's_order": {"agree": 3, "disagree": 0}}, "HSE06-D3(BJ) against r²SCAN+rVV10": {"on_each_member's_sign": {"agree": 3, "disagree": 0}, "on_each_pair's_order": {"agree": 3, "disagree": 0}, "mean_difference": 0.07, "mean_absolute_difference_as_percent_of_the_mean_size": 18.9, "mean_absolute_difference_in_changes_between_members_as_percent_of_their_mean_size": 3.4}, "rev-vdW-DF2 against r²SCAN+rVV10": {"on_each_member's_sign": {"agree": 2, "disagree": 0, "too_close_to_tell": 1}, "on_each_pair's_order": {"agree": 3, "disagree": 0}, "mean_difference": 0.127, "mean_absolute_difference_as_percent_of_the_mean_size": 34.2, "mean_absolute_difference_in_changes_between_members_as_percent_of_their_mean_size": 6.8}, "CCSD(T) on a cluster against r²SCAN+rVV10": {"on_each_member's_sign": {"agree": 2, "disagree": 1}, "on_each_pair's_order": {"agree": 3, "disagree": 0}, "mean_difference": 0.16, "mean_absolute_difference_as_percent_of_the_mean_size": 43.2, "mean_absolute_difference_in_changes_between_members_as_percent_of_their_mean_size": 3.4}, "RPBE against r²SCAN+rVV10": {"on_each_member's_sign": {"agree": 0, "disagree": 3}, "on_each_pair's_order": {"agree": 3, "disagree": 0}, "mean_difference": 0.943, "mean_absolute_difference_as_percent_of_the_mean_size": 255.0, "mean_absolute_difference_in_changes_between_members_as_percent_of_their_mean_size": 6.8}, "ωB97M-V on a cluster against r²SCAN+rVV10": {"on_each_member's_sign": {"agree": 2, "disagree": 1}, "on_each_pair's_order": {"agree": 3, "disagree": 0}, "mean_difference": 0.16, "mean_absolute_difference_as_percent_of_the_mean_size": 43.2, "mean_absolute_difference_in_changes_between_members_as_percent_of_their_mean_size": 6.8}}}, {"quantity": "the adsorption energy, in eV", "methods_and_checks": ["Plane-wave PAW DFT on slabs in VASP 6.6.1, with no zero-point terms. A learned potential proposed the structures, r²SCAN+rVV10 converged them, and any other method is a single point on those. This sort of step missed our check against measurements. Against 4 measured apparent activation energies, of silanes with silica's OH and of water with Al–CH₃, with zero-point terms added, r²SCAN+rVV10 was off by 0.27 eV on average (31% of their mean size), and too low in 2. On the same structures the error was 0.26 eV (30%) in HSE06-D3(BJ), 0.28 eV (33%) in rev-vdW-DF2, 0.48 eV (56%) in RPBE. Of 5 differences over 0.3 eV between those cases, r²SCAN+rVV10 had the right sign in 3, and was off by 0.45 eV (55%) on average. One reference was measured in supercritical CO₂, and one is our slope through two measured rates. No barrier of a metal precursor, or on a nitride, was checked. As a rough test of energies, one molecule's ligand exchanges in r²SCAN+rVV10 released this share of a whole cycle's measured heat, which includes the film's condensation: 72% for Al₂O₃. These checks, and any counts of repeated searches, are from calculations in our DFT code, another code. On our DFT code's structures for 81 cases, VASP's barriers and energies differed from that code's by a mean 0.016 eV in r²SCAN+rVV10 (1.4% of their mean size), by 0.009 eV or less in HSE06-D3(BJ) and RPBE (under 1%), and by 0.031 eV in rev-vdW-DF2 (3%). In the 38 quickest of 64 cases that were repeated whole, r²SCAN+rVV10's values differed by a median 0.013 eV (1%). But three of those searches ended with another path or site, and had values up to fourfold, or 1.5 eV, apart. RPBE has no dispersion term, so can put a state that dispersion binds, as it does a large adsorbed molecule, far too high. The methods' agreement is therefore also counted without it. A value “on a cluster” is a hybrid's on the slab, corrected to the named method on a cluster that is cut from it, and so isn't independent of that hybrid's."], "members": [{"member": "Al (monomer)", "r²SCAN+rVV10": -1.24, "CCSD(T) on a cluster": -1.22, "HSE06-D3(BJ)": -1.18, "rev-vdW-DF2": -1.06, "RPBE": -0.31, "ωB97M-V on a cluster": -1.2}, {"member": "Ga", "r²SCAN+rVV10": -0.87, "CCSD(T) on a cluster": -0.88, "HSE06-D3(BJ)": -0.83, "rev-vdW-DF2": -0.68, "RPBE": 0.2, "ωB97M-V on a cluster": -0.88}, {"member": "In", "r²SCAN+rVV10": -0.91, "CCSD(T) on a cluster": -0.94, "HSE06-D3(BJ)": -0.9, "rev-vdW-DF2": -0.75, "RPBE": 0.04, "ωB97M-V on a cluster": -0.94}], "agreement": {"margin": 0.03, "all methods but CCSD(T) on a cluster and RPBE and ωB97M-V on a cluster": {"on_each_member's_sign": {"agree": 3, "disagree": 0}, "on_each_pair's_order": {"agree": 3, "disagree": 0}}, "all methods": {"on_each_member's_sign": {"agree": 1, "disagree": 2}, "on_each_pair's_order": {"agree": 3, "disagree": 0}}, "HSE06-D3(BJ) against r²SCAN+rVV10": {"on_each_member's_sign": {"agree": 3, "disagree": 0}, "on_each_pair's_order": {"agree": 3, "disagree": 0}, "mean_difference": 0.0367, "mean_absolute_difference_as_percent_of_the_mean_size": 3.6, "mean_absolute_difference_in_changes_between_members_as_percent_of_their_mean_size": 13.5}, "rev-vdW-DF2 against r²SCAN+rVV10": {"on_each_member's_sign": {"agree": 3, "disagree": 0}, "on_each_pair's_order": {"agree": 3, "disagree": 0}, "mean_difference": 0.177, "mean_absolute_difference_as_percent_of_the_mean_size": 17.5, "mean_absolute_difference_in_changes_between_members_as_percent_of_their_mean_size": 8.1}, "CCSD(T) on a cluster against r²SCAN+rVV10": {"on_each_member's_sign": {"agree": 3, "disagree": 0}, "on_each_pair's_order": {"agree": 3, "disagree": 0}, "mean_difference": -0.00667, "mean_absolute_difference_as_percent_of_the_mean_size": 2.0, "mean_absolute_difference_in_changes_between_members_as_percent_of_their_mean_size": 13.5}, "RPBE against r²SCAN+rVV10": {"on_each_member's_sign": {"agree": 1, "disagree": 2}, "on_each_pair's_order": {"agree": 3, "disagree": 0}, "mean_difference": 0.983, "mean_absolute_difference_as_percent_of_the_mean_size": 97.7, "mean_absolute_difference_in_changes_between_members_as_percent_of_their_mean_size": 37.8}, "ωB97M-V on a cluster against r²SCAN+rVV10": {"on_each_member's_sign": {"agree": 3, "disagree": 0}, "on_each_pair's_order": {"agree": 3, "disagree": 0}, "mean_difference": 0.0, "mean_absolute_difference_as_percent_of_the_mean_size": 2.6, "mean_absolute_difference_in_changes_between_members_as_percent_of_their_mean_size": 18.9}}}, {"quantity": "the reaction energy, in eV", "methods_and_checks": ["Plane-wave PAW DFT on slabs in VASP 6.6.1, with no zero-point terms. A learned potential proposed the structures, r²SCAN+rVV10 converged them, and any other method is a single point on those. This sort of step missed our check against measurements. Against 4 measured apparent activation energies, of silanes with silica's OH and of water with Al–CH₃, with zero-point terms added, r²SCAN+rVV10 was off by 0.27 eV on average (31% of their mean size), and too low in 2. On the same structures the error was 0.26 eV (30%) in HSE06-D3(BJ), 0.28 eV (33%) in rev-vdW-DF2, 0.48 eV (56%) in RPBE. Of 5 differences over 0.3 eV between those cases, r²SCAN+rVV10 had the right sign in 3, and was off by 0.45 eV (55%) on average. One reference was measured in supercritical CO₂, and one is our slope through two measured rates. No barrier of a metal precursor, or on a nitride, was checked. As a rough test of energies, one molecule's ligand exchanges in r²SCAN+rVV10 released this share of a whole cycle's measured heat, which includes the film's condensation: 72% for Al₂O₃. These checks, and any counts of repeated searches, are from calculations in our DFT code, another code. On our DFT code's structures for 81 cases, VASP's barriers and energies differed from that code's by a mean 0.016 eV in r²SCAN+rVV10 (1.4% of their mean size), by 0.009 eV or less in HSE06-D3(BJ) and RPBE (under 1%), and by 0.031 eV in rev-vdW-DF2 (3%). In the 38 quickest of 64 cases that were repeated whole, r²SCAN+rVV10's values differed by a median 0.013 eV (1%). But three of those searches ended with another path or site, and had values up to fourfold, or 1.5 eV, apart. RPBE has no dispersion term, so can put a state that dispersion binds, as it does a large adsorbed molecule, far too high. The methods' agreement is therefore also counted without it. A value “on a cluster” is a hybrid's on the slab, corrected to the named method on a cluster that is cut from it, and so isn't independent of that hybrid's."], "members": [{"member": "Al (monomer)", "r²SCAN+rVV10": -2.67, "HSE06-D3(BJ)": -2.54, "rev-vdW-DF2": -2.46, "RPBE": -1.88}, {"member": "Ga", "r²SCAN+rVV10": -1.78, "HSE06-D3(BJ)": -1.67, "rev-vdW-DF2": -1.63, "RPBE": -1.07}, {"member": "In", "r²SCAN+rVV10": -1.88, "HSE06-D3(BJ)": -1.76, "rev-vdW-DF2": -1.74, "RPBE": -1.16}], "agreement": {"margin": 0.03, "all methods but RPBE": {"on_each_member's_sign": {"agree": 3, "disagree": 0}, "on_each_pair's_order": {"agree": 3, "disagree": 0}}, "all methods": {"on_each_member's_sign": {"agree": 3, "disagree": 0}, "on_each_pair's_order": {"agree": 3, "disagree": 0}}, "HSE06-D3(BJ) against r²SCAN+rVV10": {"on_each_member's_sign": {"agree": 3, "disagree": 0}, "on_each_pair's_order": {"agree": 3, "disagree": 0}, "mean_difference": 0.12, "mean_absolute_difference_as_percent_of_the_mean_size": 5.7, "mean_absolute_difference_in_changes_between_members_as_percent_of_their_mean_size": 2.2}, "rev-vdW-DF2 against r²SCAN+rVV10": {"on_each_member's_sign": {"agree": 3, "disagree": 0}, "on_each_pair's_order": {"agree": 3, "disagree": 0}, "mean_difference": 0.167, "mean_absolute_difference_as_percent_of_the_mean_size": 7.9, "mean_absolute_difference_in_changes_between_members_as_percent_of_their_mean_size": 7.9}, "RPBE against r²SCAN+rVV10": {"on_each_member's_sign": {"agree": 3, "disagree": 0}, "on_each_pair's_order": {"agree": 3, "disagree": 0}, "mean_difference": 0.74, "mean_absolute_difference_as_percent_of_the_mean_size": 35.1, "mean_absolute_difference_in_changes_between_members_as_percent_of_their_mean_size": 9.0}}}]}